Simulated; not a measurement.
{"formula": "Na3ErCl6", "space_group": "P2_1/c", "property": "large polarons", "method": {"name": "r²SCAN+rVV10, by Fröhlich's model and Feynman's solution of it, from the band masses, the Born charges and the vibrations at Γ, with the response to a field in r²SCAN", "program": "our DFT code", "known_error": "In our tests on six simple semiconductors and halides, the electrons' coupling lay within 20% of the value that follows from measurements in five (listed by Devreese, arXiv:cond-mat/0004497) and was half of it in CuCl (whose measured phonon we took from memory), and holes, edges of d or f bands and compounds of Pb, Bi or Po weren't tested; none of those tests used our PAW files with 4f in the core."}, "notes": ["With 4f held in the core, the band edges are those of the other electrons, and the real crystal may have a 4f level between them.", "Masses are in electron masses, at the polar phonons' energy from each band edge, and α is the Fröhlich coupling. The model leaves out short-range forces, which can trap a carrier whatever its α.", "Here k is in the reciprocal vectors of the cell that is given.", "The remaining notes are on the crystal's structure and ground state.", "Only estimates put some other structures of this formula higher, so one may still be lower. They rest partly on a stored DFT result in VASP's r²SCAN+rVV10, shifted by a fit to the scale of our DFT code's r²SCAN+rVV10, and partly on a structure that a learned potential relaxed, and DFT didn't.", "Er is calculated as trivalent, with its 4f electrons held in the core, so their moment and levels are left out. Its PAW file is pslibrary's, regenerated with an added f projector that was set by agreement with VASP.", "The gap in r²SCAN+rVV10 is usually too narrow, but the 4f levels that are left out, above all Pr's and Tb's, can really lie inside a wide gap, and make the real one narrower still."], "caution": "Some of these results are doubtful; see the notes after them.", "structure": {"cell": {"a": 6.677, "b": 7.204, "c": 11.895, "beta": 123}, "sites": [["Na", "2a", 0, 0, 0], ["Na", "4e", 0.2083, 0.0887, 0.7428], ["Er", "2d", 0.5, 0, 0.5], ["Cl", "4e", 0.114, 0.1796, 0.4317], ["Cl", "4e", 0.254, 0.6934, 0.4217], ["Cl", "4e", 0.4051, 0.0604, 0.2589]], "relaxed_in": "r²SCAN+rVV10", "starting_structure": "a measured one from the Crystallography Open Database"}, "values": {"electron_frohlich_coupling": null, "electron_polaron_binding_meV": null, "electron_polaron_mass_m_e": null, "hole_frohlich_coupling": null, "hole_polaron_binding_meV": null, "hole_polaron_mass_m_e": null, "mean_longitudinal_polar_phonon_meV": null}, "ground_state": {"method": "r²SCAN+rVV10", "program": "our DFT code", "energy_above_hull_meV_per_atom": 0, "magnetic_order_without_4f_moments": "none"}, "notes_on_the_results": {"notes": ["A polar vibration is so soft that the coupling depends on small errors in the forces. The lowest polar one lies at 25 cm⁻¹, and its kinetic energy is 58% Cl, 26% Er and 16% Na. Adding (2.5 meV)² to the square of each vibration's energy changes the coupling by more than our limit of 8%.", "ε∞ is 2.69 and ε₀ is too large to be sure of, and 1/ε∞ − 1/ε₀, as a mean over directions, is 0.280. The longitudinal polar modes that screen most lie between 5 and 37 meV. One mean stands for them only roughly. Of all this, only ε∞ counts as a value.", "Electrons, at Γ: the conductivity mass is 2.4, and α uses ⟨√m⟩² = 2.8. Summed over the polar modes, α is 12.81, and with a mean phonon of 20 meV the length √(ħ/2mω) is 8.2 Å. The polaron is bound by 412 meV, and its mass is 2100. With the band's anisotropy, the coupling is taken to add to the polaron's mass as α = 15.19 would in a round band. By direction and band, the masses run from about 1.8 to 9.8 or more, so one mass stands for them only roughly. The polaron's binding and mass are unsure, since so strongly coupled a carrier may well trap itself and hop, which a large polaron's model doesn't describe. None of these numbers for the electrons counts as a value, since they rest on that soft vibration, and since in r²SCAN+rVV10 another valley at a point near k = (0.5, 0, 0), or a flat stretch of the band, lies within 0.05 eV of their edge, and the model leaves that out.", "Holes, at Γ: the conductivity mass is 1.8, and α uses ⟨√m⟩² = 2.6. Summed over the polar modes, α is 11.77, and with a mean phonon of 21 meV the length √(ħ/2mω) is 8.3 Å. The polaron is bound by 370 meV, and its mass is 7500. With the band's anisotropy, the coupling is taken to add to the polaron's mass as α = 22.02 would in a round band. By direction and band, the masses run from about 0.59 to 8.1 or more, so one mass stands for them only roughly. The polaron's binding and mass are unsure, since so strongly coupled a carrier may well trap itself and hop, which a large polaron's model doesn't describe. None of these numbers for the holes counts as a value, since they rest on that soft vibration."]}, "run_times": {"this_property": ["Our DFT code, r²SCAN+rVV10 finite-difference Γ-point phonons with their ground state (20 atoms, 24 k-points): 92 min on 16 vCPUs (Intel Xeon).", "Our DFT code, r²SCAN DFPT permittivity and Born charges with their ground state (20 atoms, 24 k-points, 96-point k-mesh for the field's response in a reduced basis): 2.1 min on 16 vCPUs (AMD EPYC).", "Our DFT code, r²SCAN+rVV10 single point with band energies, 4 runs (20 atoms, 24 k-points): from 10 s (bands at 59 k-points) to 25 s (bands at 105 k-points) on 16 vCPUs, summing to 68 s.", "Together these used 25 vCPU-hours."]}}